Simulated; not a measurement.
{"formula": "In2Si2O7", "space_group": "Fd-3m", "property": "shifts of the vibrations at Γ with pressure", "method": {"name": "harmonic modes at Γ, from force constants by perturbation theory in r²SCAN, in cells with 2% less and more volume, with the shape and atoms relaxed", "program": "The DFT code, with our own scripts for the modes and their slopes", "known_error": "In our tests on 14 insulators without moments, half of 62 measured slopes, all under 10 cm⁻¹ per GPa, were met within 0.4, and nine in ten within 1.1."}, "notes": ["A Grüneisen parameter is −d ln ν/d ln V, and a slope is that times the frequency over the bulk modulus, both at zero pressure and 0 K.", "Under 50 cm⁻¹ neither a Grüneisen parameter nor a slope counts as a value, since a small error in the forces can change them much.", "In our tests, two codes' Grüneisen parameters differed by up to 0.15 for lines above 170 cm⁻¹, and mostly by up to 0.4 for those from 90 to 150, and none under 90 was compared. For a line near 90 cm⁻¹ that pressure softens fast, they were −5.9 and −4.4.", "Polar modes are taken at their transverse frequencies.", "The remaining notes are on the crystal's structure and ground state.", "A real form can lie above another if it is made at high pressure or temperature. DFT can also misrank two forms, as r²SCAN puts rutile above anatase, and hcp Co above bcc.", "The gap in r²SCAN is typically 20 to 30% too narrow, by our tests."], "caution": "The crystal's structure or ground state is in some doubt; see the notes after the results.", "values": {"highest_mode_slope_cm-1_per_GPa": 4.5, "highest_mode_gruneisen_parameter": 1.4, "least_gruneisen_parameter_of_modes_from_50_cm-1": 0.6, "modes": [{"frequency_cm-1": 50, "symmetry": "T2u", "allowed_in": "neither Raman nor infrared", "gruneisen_parameter": null, "slope_cm-1_per_GPa": null, "kinetic_energy_and_motion": "In 100%"}, {"frequency_cm-1": 113, "symmetry": "Eu", "allowed_in": "neither Raman nor infrared", "gruneisen_parameter": 2.8, "slope_cm-1_per_GPa": 1.2, "kinetic_energy_and_motion": "In 95%"}, {"frequency_cm-1": 144, "symmetry": "T1u", "allowed_in": "infrared", "gruneisen_parameter": 3.4, "slope_cm-1_per_GPa": 1.9, "kinetic_energy_and_motion": "In 72%, O 19%"}, {"frequency_cm-1": 177, "symmetry": "T1u", "allowed_in": "infrared", "gruneisen_parameter": 0.81, "slope_cm-1_per_GPa": 0.6, "kinetic_energy_and_motion": "In 54%, O 28%, Si 18%"}, {"frequency_cm-1": 287, "symmetry": "T1g", "allowed_in": "neither Raman nor infrared", "gruneisen_parameter": 1.27, "slope_cm-1_per_GPa": 1.4, "kinetic_energy_and_motion": "O 100%"}, {"frequency_cm-1": 335, "symmetry": "T2u", "allowed_in": "neither Raman nor infrared", "gruneisen_parameter": 1.24, "slope_cm-1_per_GPa": 1.6, "kinetic_energy_and_motion": "O 56%, Si 44%"}, {"frequency_cm-1": 342, "symmetry": "A2u", "allowed_in": "neither Raman nor infrared", "gruneisen_parameter": 1.44, "slope_cm-1_per_GPa": 1.9, "kinetic_energy_and_motion": "In 97%"}, {"frequency_cm-1": 352, "symmetry": "T2g", "allowed_in": "Raman", "gruneisen_parameter": 1.24, "slope_cm-1_per_GPa": 1.6, "kinetic_energy_and_motion": "O 100%"}, {"frequency_cm-1": 360, "symmetry": "Eu", "allowed_in": "neither Raman nor infrared", "gruneisen_parameter": 1.11, "slope_cm-1_per_GPa": 1.5, "kinetic_energy_and_motion": "O 82%, Si 16%"}, {"frequency_cm-1": 383, "symmetry": "T1u", "allowed_in": "infrared", "gruneisen_parameter": 1.78, "slope_cm-1_per_GPa": 2.6, "kinetic_energy_and_motion": "O 57%, Si 43%"}, {"frequency_cm-1": 383, "symmetry": "Eg", "allowed_in": "Raman", "gruneisen_parameter": 1.32, "slope_cm-1_per_GPa": 1.9, "kinetic_energy_and_motion": "O 100%"}, {"frequency_cm-1": 437, "symmetry": "T2u", "allowed_in": "neither Raman nor infrared", "gruneisen_parameter": 1.34, "slope_cm-1_per_GPa": 2.2, "kinetic_energy_and_motion": "Si 51%, O 49%"}, {"frequency_cm-1": 469, "symmetry": "A2u", "allowed_in": "neither Raman nor infrared", "gruneisen_parameter": 2.4, "slope_cm-1_per_GPa": 4.3, "kinetic_energy_and_motion": "Si 56%, O 41%; stretches Si–O"}, {"frequency_cm-1": 489, "symmetry": "T1u", "allowed_in": "infrared", "gruneisen_parameter": 1.22, "slope_cm-1_per_GPa": 2.3, "kinetic_energy_and_motion": "O 68%, Si 30%"}, {"frequency_cm-1": 526, "symmetry": "T2g", "allowed_in": "Raman", "gruneisen_parameter": 1.32, "slope_cm-1_per_GPa": 2.6, "kinetic_energy_and_motion": "O 100%"}, {"frequency_cm-1": 562, "symmetry": "T1g", "allowed_in": "neither Raman nor infrared", "gruneisen_parameter": 2.24, "slope_cm-1_per_GPa": 4.8, "kinetic_energy_and_motion": "O 100%; stretches Si–O"}, {"frequency_cm-1": 591, "symmetry": "T1u", "allowed_in": "infrared", "gruneisen_parameter": 1.53, "slope_cm-1_per_GPa": 3.4, "kinetic_energy_and_motion": "Si 56%, O 39%; stretches Si–O"}, {"frequency_cm-1": 623, "symmetry": "T1u", "allowed_in": "infrared", "gruneisen_parameter": 1.78, "slope_cm-1_per_GPa": 4.2, "kinetic_energy_and_motion": "O 84%"}, {"frequency_cm-1": 633, "symmetry": "T2g", "allowed_in": "Raman", "gruneisen_parameter": 1.21, "slope_cm-1_per_GPa": 2.9, "kinetic_energy_and_motion": "O 100%"}, {"frequency_cm-1": 638, "symmetry": "A1g", "allowed_in": "Raman", "gruneisen_parameter": 1.06, "slope_cm-1_per_GPa": 2.6, "kinetic_energy_and_motion": "O 100%"}, {"frequency_cm-1": 656, "symmetry": "Eu", "allowed_in": "neither Raman nor infrared", "gruneisen_parameter": 1.24, "slope_cm-1_per_GPa": 3.1, "kinetic_energy_and_motion": "Si 79%, O 18%; stretches Si–O"}, {"frequency_cm-1": 712, "symmetry": "A2u", "allowed_in": "neither Raman nor infrared", "gruneisen_parameter": 0.6, "slope_cm-1_per_GPa": 1.6, "kinetic_energy_and_motion": "O 58%, Si 42%"}, {"frequency_cm-1": 733, "symmetry": "T1u", "allowed_in": "infrared", "gruneisen_parameter": 1.4, "slope_cm-1_per_GPa": 3.9, "kinetic_energy_and_motion": "O 76%, Si 24%; stretches Si–O"}, {"frequency_cm-1": 793, "symmetry": "T2u", "allowed_in": "neither Raman nor infrared", "gruneisen_parameter": 1.78, "slope_cm-1_per_GPa": 5.3, "kinetic_energy_and_motion": "O 95%; stretches Si–O"}, {"frequency_cm-1": 844, "symmetry": "T2g", "allowed_in": "Raman", "gruneisen_parameter": 1.4, "slope_cm-1_per_GPa": 4.5, "kinetic_energy_and_motion": "O 100%; stretches Si–O"}], "bulk_modulus_GPa": 263}, "structure": {"origin_choice": 2, "cell": {"a": 9.432}, "sites": [["In", "16c", 0, 0, 0], ["Si", "16d", 0.5, 0.5, 0.5], ["O", "8a", 0.125, 0.125, 0.125], ["O", "48f", 0.4289, 0.125, 0.125]], "relaxed_in": "r²SCAN", "starting_structure": "a measured one from the Crystallography Open Database"}, "ground_state": {"method": "r²SCAN", "program": "dft", "energy_above_hull_meV_per_atom": 113, "magnetic_order": "none"}, "notes_on_the_results": {"notes": ["A separate calculation of its harmonic spectrum, by frozen waves, found no imaginary mode at its own wavevectors.", "The remaining notes are on the crystal's structure and ground state.", "The crystal lies 113 meV per atom above another structure of this formula, a measured one (COD 8101227) in space group C2/m."]}, "run_times": {"this_property": ["r²SCAN relaxation in a fixed cell, 3 runs (22 atoms, 6×6×6 k-mesh): from 7 s (1 step) to 9 s (3 steps) on 16 vCPUs (AMD EPYC), summing to 24 s.", "r²SCAN DFPT Γ-point phonons with their ground state, 3 runs (22 atoms, 4×4×4 k-mesh): 30 to 31 s each on 16 vCPUs (AMD EPYC), summing to 91 s.", "Together these used 31 vCPU-minutes."]}}